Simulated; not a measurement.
{"reaction": "Ir(allyl)(chd) + NH3 → Ir(NH2)(chd) + propene", "what": "Exchange of allyl in (allyl)(1,3-cyclohexadiene)iridium with NH3, in the gas", "ligands": {"allyl": "allyl", "chd": "1,3-cyclohexadiene", "NH2": "amido"}, "about": "Each species is calculated as one uncharged molecule in vacuum, in its lowest form found, whatever its form in a real solid, liquid or vapour. Molecules are chosen to fill series, and some have never been made.", "series": ["Exchange of X in Ir(chd)X with NH3, in the gas"], "method": {"program": "The DFT code, in Gaussian basis sets, with all electrons and scalar relativity (X2C).", "structures": "Shapes, conformers and spins were searched with the learned potential OrbMol-v2. The lowest few of each spin were then relaxed in PBE0-D3(BJ), which also gave the harmonic vibrations. That used x2c-TZVPPall on C and H, and the energies' basis on other atoms.", "energies": "Single points on those structures, each with a search for lower electronic states, in x2c-TZVPPall (quadruple zeta from K on) with added diffuse functions, and with no counterpoise correction. Open shells are unrestricted, and so is a singlet where that lowers it. Each species has the spin that is lowest in ωB97M-V, which is the main method. ωB97M(2) is a double hybrid. Its second-order term can fail badly for a partly filled d shell, above all in the first row.", "CCSD(T)": "On restricted Hartree–Fock orbitals, in x2c-TZVPPall, plus MP2's change on going to x2c-QZVPPall with added diffuse functions. Hf to Hg instead have cc-pwCVTZ-PP and cc-pwCVQZ-PP, with core potentials. The valence is correlated, with any shells just under it, and the rest is frozen. It isn't extrapolated to a complete basis.", "thermal_terms": "An ideal gas at 1 bar, of rigid rotors with PBE0-D3(BJ)'s unscaled harmonic vibrations. The entropy of modes under about 100 cm⁻¹ is damped by Grimme's formula. Only one conformer counts, so entropies and free energies of floppy molecules are rough. All the methods share these terms, and the spin–orbit shift.", "charges_and_bond_orders": "Intrinsic charges and spin populations come from the DFT code's own form of intrinsic atomic orbitals, and bond orders are Wiberg–Mayer indices in similar orbitals.", "spin_orbit_coupling": "Its shift is that of self-consistent two-component PBE0, in a triple-zeta basis with spin–orbit core potentials on heavy atoms. A light degenerate radical has its first-order lowering instead, and a free F, Cl or Br atom has its hydride's shift plus that lowering (an atom's from the DFT code's built-in PBE atom)."}, "check_against_measurements": "This reaction counts as unchecked, as the check had too few cases like it. On 30 measured exchange enthalpies (nearly all the mean, per ligand, of replacing all of a centre's halides, methyls or hydrides with HF or water), ωB97M-V is off by a mean of 5 kJ/mol (11%), and passes the marks that were set beforehand.", "check_of_the_search": "Of 139 random reactions that were searched again, with 2.5 times the effort and other random starts, 0 of 263 species and 2 of 32 saddles came out over 4 kJ/mol lower. The largest fall in a barrier was 41 kJ/mol (13%). The reaction enthalpies moved by a mean of 0.1 kJ/mol (0.04%). That leaves out 1 whose repeat hadn't ended.", "products_less_reactants": {"enthalpy_at_298_K_kJ_per_mol": {"ωB97M-V": 48.6, "PBE0-D3(BJ)": 48.2, "r²SCAN-D4": 42.0, "ωB97M(2)": 54.6, "CCSD(T)": 42.5}, "agreement": "The 5 values agree on its sign. They span 13 kJ/mol, or 26% of ωB97M-V's.", "its_parts_kJ_per_mol": {"ωB97M-V electronic energy": 47.7, "spin–orbit shift": -0.4, "PBE0-D3(BJ) zero-point energy": 3.4, "heating to 298 K": -2.0}, "PBE0-D3(BJ)_entropy_at_298_K_J_per_mol_K": 34, "ωB97M-V_Gibbs_energy_at_1_bar_kJ_per_mol": {"298 K": 39, "500 K": 31, "700 K": 24}, "D3(BJ)_dispersion's_part_of_PBE0's_value_kJ_per_mol": 9.1}, "barrier": {"path": "One step, in the reactant's spin, in which one molecule of the co-reactant binds to the centre, and passes a hydrogen to the leaving ligand's donor atom. No other mechanism was searched, and one may be faster. Any complex of the two reactants isn't calculated here. Where a Lewis acid meets a base such as NH3 or H2O, the barrier from their complex can be higher by 100 kJ/mol or more.", "search": "It's the lowest found in 24 tries with the learned potential OrbMol-v2, refined in PBE0-D3(BJ). It was followed downhill to both sides in PBE0-D3(BJ) too.", "check_against_measurements": "This kind of step is unchecked, as the check had no such case. A check on 9 measured activation energies (of β-hydride elimination from alkyls of B, Al and Ga, and of the decay of SiH4, Si2H6 and GeH4) missed its marks, as only 5 gave a saddle in PBE0. With ωB97M-V added for such saddles, 9 of the same cases give one, and ωB97M-V is off by a mean of 10 kJ/mol (6.3%), and most on Si2H6, whose saddle lies under its products. Its changes between like molecules are 83% off, and too few are clear for a verdict.", "from_the_separate_reactants_to_the_saddle_without_tunnelling": {"enthalpy_at_298_K_kJ_per_mol": {"ωB97M-V": 72.3, "PBE0-D3(BJ)": 53.6, "r²SCAN-D4": 43.2, "ωB97M(2)": 70.9, "CCSD(T)": 69.1}, "agreement": "The 5 values agree on its sign. They span 29 kJ/mol, or 40% of ωB97M-V's.", "its_parts_kJ_per_mol": {"ωB97M-V electronic energy": 80.4, "spin–orbit shift": -0.9, "PBE0-D3(BJ) zero-point energy": -2.2, "heating to 298 K": -4.9}, "PBE0-D3(BJ)_entropy_at_298_K_J_per_mol_K": -154, "ωB97M-V_Gibbs_energy_at_1_bar_kJ_per_mol": {"298 K": 118, "500 K": 150, "700 K": 181}, "D3(BJ)_dispersion's_part_of_PBE0's_value_kJ_per_mol": -11.5}, "saddle_in_PBE0-D3(BJ)": {"imaginary_wavenumber_cm⁻¹": 1100, "breaking": [{"bond": "N–H", "length_Å": 1.422, "order": 0.36}, {"bond": "Ir–C", "length_Å": 3.488, "order": 0.05}], "forming": [{"bond": "C–H", "length_Å": 1.297, "order": 0.51}, {"bond": "Ir–N", "length_Å": 2.031, "order": 0.57}], "moving_hydrogen's_intrinsic_charge_e": 0.24, "centre's_intrinsic_charge_e": 0.58, "atoms_Å": "Ir 0.000 0.000 0.000; C 0.476 -3.438 -0.344; C -0.645 -2.647 -0.686; C -1.335 -1.793 0.173; H 0.474 -3.865 0.659; H 0.839 -4.122 -1.104; H -0.893 -2.570 -1.743; H -2.304 -1.431 -0.154; H -1.272 -2.003 1.241; C -0.649 1.546 -2.413; C 0.675 2.163 -1.941; C 0.907 1.884 -0.475; C -0.152 2.016 0.460; C -1.435 1.535 0.023; C -1.405 0.932 -1.261; H -1.278 2.295 -2.908; H -0.460 0.766 -3.155; H 1.510 1.763 -2.518; H 0.679 3.247 -2.107; H 1.906 2.097 -0.106; H 0.002 2.333 1.485; H -2.282 1.489 0.694; H -2.287 0.363 -1.546; N 1.661 -1.140 0.262; H 1.289 -2.443 -0.170; H 1.844 -1.275 1.254; H 2.517 -0.769 -0.133"}}, "rates": {"method": "Transition-state theory for this one path, with no tunnelling or recrossing, for a free precursor molecule in 100 Pa of the co-reactant. It's capped where the step or its reverse would outrun the collisions of hard spheres 5 Å across. Where the two bind by over about 90 kJ/mol, most of the precursor can be held as their complex, and reacts more slowly than this. It's the forward rate alone, in the high-pressure limit, so a small molecule at a reactor's pressure can be far slower, and a surface far faster. The rates aren't checked against measurements, and an error of 10 kJ/mol changes one 8-fold at 300 °C. The methods share their entropies, whose error can be tenfold too, and isn't in the spread.", "200 °C": {"log10_of_the_rate_per_s": {"ωB97M-V": -6.1, "PBE0-D3(BJ)": -4.0, "r²SCAN-D4": -2.9, "ωB97M(2)": -5.9, "CCSD(T)": -5.7}, "spread_across_methods_in_powers_of_ten": 3.2, "in_ωB97M-V": {"set_by": "the saddle", "ΔH_kJ_per_mol": 72, "log10_of_the_prefactor_of_exp(−ΔH/RT)_per_s": 1.9}}, "300 °C": {"log10_of_the_rate_per_s": {"ωB97M-V": -4.6, "PBE0-D3(BJ)": -2.9, "r²SCAN-D4": -2.0, "ωB97M(2)": -4.5, "CCSD(T)": -4.4}, "spread_across_methods_in_powers_of_ten": 2.7, "in_ωB97M-V": {"set_by": "the saddle", "ΔH_kJ_per_mol": 73, "log10_of_the_prefactor_of_exp(−ΔH/RT)_per_s": 2.0}}, "400 °C": {"log10_of_the_rate_per_s": {"ωB97M-V": -3.6, "PBE0-D3(BJ)": -2.2, "r²SCAN-D4": -1.3, "ωB97M(2)": -3.5, "CCSD(T)": -3.4}, "spread_across_methods_in_powers_of_ten": 2.3, "in_ωB97M-V": {"set_by": "the saddle", "ΔH_kJ_per_mol": 74, "log10_of_the_prefactor_of_exp(−ΔH/RT)_per_s": 2.1}}}, "species": [{"species": "Ir(allyl)(chd)", "name": "(allyl)(1,3-cyclohexadiene)iridium", "formula": "C9H13Ir", "spin": "singlet", "spins_tried": ["singlet", "triplet"], "starts_relaxed": {"by the learned potential": 54, "by DFT, until clearly higher": 4}, "in_PBE0-D3(BJ)": {"bonds_to_the_centre": [{"ligand": "allyl", "count": 1, "binds": "by 3 of its 3 possible donor atoms", "distances_Å": {"Ir–C": [2.14, 2.14, 2.175]}, "sum_of_those_bonds'_orders": 1.24, "ligand's_intrinsic_charge_e": -0.33}, {"ligand": "chd", "count": 1, "binds": "by 4 of its 4 possible donor atoms", "distances_Å": {"Ir–C": [2.102, 2.105, 2.14, 2.165]}, "sum_of_those_bonds'_orders": 1.89, "ligand's_intrinsic_charge_e": -0.23}], "angles_degrees": {"allyl–Ir–chd": [166]}, "centre's_charge_e": {"intrinsic": 0.55, "Bader": 0.43}, "dipole_moment_D": 0.39, "highest_filled_level_eV": -5.75, "orbital_gap_eV": 4.4, "zero_point_energy_kJ_per_mol": 512.3, "entropy_at_298_K_J_per_mol_K": 414, "strongest_harmonic_infrared_bands_[cm⁻¹,km/mol]": [[515, 26], [3033, 83], [3094, 28], [3163, 40], [3214, 39]], "atoms_Å": "Ir 0.000 0.000 0.000; C 1.164 -1.758 -0.365; C -0.154 -2.015 -0.804; C -1.221 -1.756 0.085; H 1.425 -1.999 0.667; H 1.983 -1.804 -1.071; H -0.354 -2.120 -1.866; H -2.239 -1.796 -0.282; H -1.098 -2.007 1.139; C -1.058 2.033 -1.883; C 0.464 2.065 -2.088; C 1.196 1.587 -0.860; C 0.755 1.915 0.440; C -0.675 1.886 0.636; C -1.419 1.518 -0.512; H -1.488 3.033 -2.011; H -1.533 1.399 -2.633; H 0.750 1.438 -2.935; H 0.800 3.080 -2.331; H 2.261 1.419 -0.985; H 1.433 2.034 1.276; H -1.115 2.003 1.618; H -2.472 1.303 -0.358"}}, {"species": "NH3", "name": "ammonia", "formula": "H3N", "smiles": "N", "spin": "singlet"}, {"species": "Ir(NH2)(chd)", "name": "amido(1,3-cyclohexadiene)iridium", "formula": "C6H10IrN", "spin": "singlet", "spins_tried": ["singlet", "triplet"], "starts_relaxed": {"by the learned potential": 54, "by DFT, until clearly higher": 4}, "in_PBE0-D3(BJ)": {"bonds_to_the_centre": [{"ligand": "NH2", "count": 1, "distances_Å": {"Ir–N": 1.886}, "bond_order": 0.9, "relaxed_force_constant_N_per_m": 405, "ligand's_intrinsic_charge_e": -0.34}, {"ligand": "chd", "count": 1, "binds": "by 4 of its 4 possible donor atoms", "distances_Å": {"Ir–C": [2.076, 2.076, 2.124, 2.124]}, "sum_of_those_bonds'_orders": 2.24, "ligand's_intrinsic_charge_e": -0.18}], "angles_degrees": {"N–Ir–chd": [166]}, "centre's_charge_e": {"intrinsic": 0.52, "Bader": 0.54}, "dipole_moment_D": 0.24, "highest_filled_level_eV": -5.8, "orbital_gap_eV": 5.02, "zero_point_energy_kJ_per_mol": 397.0, "entropy_at_298_K_J_per_mol_K": 375, "strongest_harmonic_infrared_bands_[cm⁻¹,km/mol]": [[411, 64], [655, 48], [724, 49], [1044, 26], [3040, 69]], "atoms_Å": "Ir 0.000 0.000 0.000; N 0.317 0.953 -1.597; H 1.136 0.714 -2.142; H -0.199 1.696 -2.041; C -1.803 1.010 2.061; C -2.623 -0.025 1.279; C -1.707 -1.017 0.601; C -0.591 -1.566 1.307; C 0.165 -0.612 2.027; C -0.325 0.726 1.917; H -2.004 2.017 1.689; H -2.069 1.010 3.124; H -3.233 0.465 0.519; H -3.315 -0.564 1.936; H -2.181 -1.670 -0.126; H -0.225 -2.572 1.153; H 1.132 -0.860 2.444; H 0.338 1.509 2.274"}}, {"species": "propene", "name": "propene", "formula": "C3H6", "smiles": "C=CC", "spin": "singlet"}], "run_times": ["search over shapes, conformers and spins, with the learned potential OrbMol-v2, 4 runs (4 to 23 atoms): 11 to 229 s each on 4 vCPUs (AMD EPYC).", "PBE0-D3(BJ) relaxations and vibrations, in the DFT code (23 atoms): 463 s on 16 vCPUs (AMD EPYC).", "single points in four functionals, with PBE0's charges and bond orders, in the DFT code, 2 runs (23 to 27 atoms): 221 to 287 s each on 16 vCPUs (AMD EPYC).", "PBE0-D3(BJ) relaxations and vibrations, in the DFT code, 2 runs (4 to 9 atoms): 7 to 12 s each on 4 vCPUs (AMD EPYC).", "single points in four functionals, with PBE0's charges and bond orders, in the DFT code, 2 runs (4 to 9 atoms): 15 to 27 s each on 4 vCPUs (AMD EPYC).", "PBE0-D3(BJ) relaxations and vibrations, in the DFT code (18 atoms): 629 s on 8 vCPUs (AMD EPYC).", "single points in four functionals, with PBE0's charges and bond orders, in the DFT code (18 atoms): 406 s on 8 vCPUs (AMD EPYC).", "PBE0 single points without and with spin–orbit coupling, in the DFT code, 3 runs (18 to 27 atoms): 17 to 25 s each on 8 vCPUs (AMD EPYC).", "CCSD(T) in a triple-zeta basis, and MP2 in a quadruple-zeta one, in the DFT code, 2 runs (23 to 27 atoms): 39 to 60 s each on one H200.", "PBE0 single points without and with spin–orbit coupling, in the DFT code, 2 runs (4 to 9 atoms): 3 to 4 s each on 4 vCPUs (AMD EPYC).", "CCSD(T) in a triple-zeta basis, and MP2 in a quadruple-zeta one, in the DFT code (4 atoms): 3 s on 4 vCPUs (AMD EPYC).", "CCSD(T) in a triple-zeta basis, and MP2 in a quadruple-zeta one, in the DFT code (18 atoms): 347 s on 32 vCPUs (AMD EPYC).", "CCSD(T) in a triple-zeta basis, and MP2 in a quadruple-zeta one, in the DFT code (9 atoms): 7 s on 8 vCPUs (AMD EPYC).", "search for the saddle point, with the learned potential OrbMol-v2 (27 atoms): 478 s on 4 vCPUs (AMD EPYC).", "PBE0-D3(BJ) saddle search and vibrations, in the DFT code (27 atoms): 730 s on 16 vCPUs (AMD EPYC)."]}